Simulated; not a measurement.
{"formula": "Ba2In2O5", "space_group": "Ima2", "property": "point defect", "of": {"defect": "Mg on In's site", "site": ["In", "4b", 0.25, 0.5633, 0.0263]}, "method": {"name": "HSE06 supercell at one k-point, with the atoms held where r²SCAN left them after a search in PBEsol, and corrected for its size", "program": "VASP 6.6.1, with our DFT code for the band gap and the permittivities, and pydefect 0.10.1 for the correction", "known_error": "Only two deep acceptors' levels were checked, which were 0.06 and 0.13 eV deeper than measured; it binds localised holes less deeply than our study in r²SCAN, by up to 2 eV in the widest gaps."}, "notes": ["Charges from +1 to −1 were calculated, in a supercell of 90 atoms whose images lie 12.6 Å apart. There, at one mean-value k-point, away from Γ, VASP relaxed nine defect structures with PBEsol, and then, with r²SCAN, the best at each charge that the defect held. A relaxation stops, often at its first step in the second functional, once it is predicted to gain under 4 meV more in the first or 8 meV in the second, and that gain is counted. One that runs out of steps may have up to 50 meV left. The size correction (after Kumagai and Oba) uses a static permittivity of 13.0 to 16.7 by axis. Of two sites it is on the one that is lowest at a charge of −1, by 0.25 eV in PBEsol. Its other charges were started only there, and on another site its levels may differ.", "Only the nearest neighbours are listed, so longer bonds may be left out.", "The remaining notes are on the crystal's structure and ground state.", "The gap of an oxide of Zn, Cd, In or tetravalent Sn in r²SCAN is often half the real one."], "caution": "Some of these results are doubtful; see the notes after them.", "structure": {"cell": {"a": 16.709, "b": 6.135, "c": 5.983}, "sites": [["Ba", "8c", 0.1089, 0.0153, 0], ["In", "4a", 0, 0, 0.4952], ["In", "4b", 0.25, 0.5633, 0.0263], ["O", "4b", 0.25, 0.6332, 0.3687], ["O", "8c", 0.0081, 0.7459, 0.2488], ["O", "8c", 0.1371, 0.0537, 0.4742]], "relaxed_in": "r²SCAN", "starting_structure": "a calculated one from the Materials Project"}, "values": {"host_band_gap_eV": 2.19, "stable_charges": [0, -1], "further_charges_may_be_stable": true, "transition_levels": [{"charges": "0/-1", "above_valence_band_eV": null, "below_conduction_band_eV": null}]}, "ground_state": {"method": "r²SCAN", "program": "our DFT code", "energy_above_hull_meV_per_atom": 1, "magnetic_order": "none"}, "notes_on_the_results": {"notes": ["VASP then ran HSE06 on two of the defect's structures and on the perfect cell, with the atoms held. Those are the states that were stable in r²SCAN or might become so, and the hybrid hasn't tested any other charge. The valence-band top is the perfect cell's highest level, moved by r²SCAN's step from its k-point to the true top, and the gap of 2.2 eV is HSE06's by our DFT code.", "As the Fermi level rises through the gap, the defect's charge goes from 0 to −1. (0/−1) isn't settled: at a charge of 0, the study in r²SCAN, with self-interaction taken out, traps its hole, and the hybrid binds it less than that study does, and by under 0.6 eV if at all, on a structure from that study. It isn't known whether the defect can turn positive.", "Counting from the valence-band top, the study from r²SCAN's energies, in the same gap, has (0/−1) at 0.58 eV. That study's energy at a charge of 0 isn't plain r²SCAN's, whose self-interaction tends to spread a carrier. The trapped hole's energy is taken from its orbital, as calculated in the same structure without that carrier.", "At a charge of −1, it has 4 O at 1.99 Å, where In had 4 O at 2.04 to 2.09 Å.", "With self-interaction taken out, the study in r²SCAN traps a hole 0.58 eV from the valence-band top, at a charge of 0. Methods can differ by half an eV or more on such a carrier, even on one structure.", "These further numbers aren't settled. A state at a charge of 0 isn't counted, since a carrier is bound less than in r²SCAN with its self-interaction taken out. If it is counted, then by HSE06's own states, at 0 and −1, (0/−1) lies 0.19 eV above the valence-band top.", "No starting structure put a second hole into the first one's distortion, so a state with two may lie lower than any here, which would deepen its level or add one.", "The remaining notes are on the crystal's structure and ground state.", "Learned potentials relaxed some other structures of this formula and put them higher, and DFT didn't calculate them, so one may still be lower."]}, "run_times": {"this_property": ["Our DFT code, r²SCAN single point (18 atoms, 32 k-points): 19 s on 4 vCPUs (Intel Xeon Platinum 8375C).", "Our DFT code, HSE06 single point (18 atoms, 64 k-points): 1.8 min on 16 vCPUs (AMD EPYC).", "Our DFT code, r²SCAN single point with band energies (18 atoms, 64 k-points, bands at 4 k-points): 21 s on 4 vCPUs (AMD EPYC).", "Our DFT code, r²SCAN DFPT Γ-point phonons, permittivity and Born charges with their ground state (18 atoms, 72 k-points, further k-points of its own for the field's response): 2.1 min on 16 vCPUs (Intel Xeon).", "pydefect, finite-size charge corrections, 14 runs: 2 to 4 s each on 4 vCPUs, summing to 36 s.", "Its runs, timed or not, include those on the perfect crystal, and the semilocal search for the defect's structures."]}}